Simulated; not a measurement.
{"formula": "Al2GeCl8", "space_group": "C2/m", "property": "lattice thermal conductivity", "of": {"temperature_K": 600}, "method": {"name": "the phonons' Boltzmann equation with three-phonon, four-phonon and isotope scattering, and wave-like tunnelling between branches, on forces from r²SCAN+rVV10", "program": "The DFT code, phono3py 4.13 and FourPhonon 1.3, with our own scripts for the force constants", "known_error": "In our tests near 300 K, some in PBEsol, crystals that were too anharmonic for this method or had imaginary modes came out at 0.3 to 4 times the measured value."}, "notes": ["The crystal is taken as perfectly ordered, and any mixing of its elements on one kind of site, as in a solid solution, would usually lower the conductivity, and greatly if their masses differ widely.", "An element's sites are numbered in the order in which the structure lists them.", "Wavevectors q are in the reciprocal axes of the conventional cell.", "The remaining notes are on the crystal's structure and ground state.", "The gap of a halide in r²SCAN+rVV10 is typically 25 to 35% too narrow, by our tests."], "caution": "Some of these results are doubtful; see the notes after them.", "values": {"conductivity_W_per_m_K": null}, "structure": {"cell": {"a": 12.775, "b": 7.623, "c": 6.117, "beta": 96.39}, "sites": [["Al", "4i", 0.1859, 0, 0.6377], ["Ge", "2a", 0, 0, 0], ["Cl", "4i", 0.1766, 0, 0.2816], ["Cl", "4i", 0.3459, 0, 0.7596], ["Cl", "8j", 0.0981, 0.2209, 0.7489]], "relaxed_in": "r²SCAN+rVV10", "starting_structure": "a calculated one from the Open Quantum Materials Database"}, "ground_state": {"method": "r²SCAN+rVV10", "program": "dft", "energy_above_hull_meV_per_atom": 46, "magnetic_order": "none"}, "notes_on_the_results": {"notes": ["The conductivity isn't settled, since at 600 K the calculated widths of its phonons are on average 42.3% of their frequencies, counting none as over 100%, and we trust this perturbation theory only up to 8%. Without four-phonon scattering, whose calculated rates are unsure once they are so high, the mean width would be 19.6%. The fitted force constants give no imaginary phonon.", "Much of the heat would pass by tunnelling between modes, which this method overestimates in a crystal of weakly bound layers, chains or molecules. The solution itself came to 0.49 W/(m K), as a mean over directions. That and the figures below may be far off, and count as no values. In our tests, crystals that were too anharmonic mostly came out at 0.4 to 0.9 times their measured conductivities, but CuI at 4 times. The force constants were fitted to the forces in 128 randomly displaced supercells, with Born charges found by perturbation theory with r²SCAN.", "By direction, the solution came to 0.53 W/(m K) along a, 0.40 along b and 0.55 along c, and its principal values are 0.40, 0.44 and 0.62. The lowest lies along b. The lowest isn't settled, since much of it is tunnelling between modes, which this method overestimates across weakly bound layers or chains. The middle principal value, 0.44, may be too high, since 88% of it is tunnelling between modes, which this method overestimates across weakly bound chains or molecules.", "The heat capacity is 1.50 MJ/(m³ K). In displacements as large as classical thermal motion's, the cubic forces are 28% of the harmonic ones. The strongest bonds set that figure, which says little of a loosely held atom. Over all the modes, most of which carry little heat, the phonons' widths are on average 42.3% of their frequencies, and would be 19.6% without four-phonon scattering. Four-phonon collisions make 50% of the scattering of those that carry the heat.", "Half of the heat is carried by phonons below 54 cm⁻¹, and nine tenths below 456, in a spectrum that reaches 574 and whose widest gap runs from 234 to 336. Half is carried by free paths of over 0.29 nm, in modes that hold 3.1% of the heat capacity. Half is carried by phonons that are faster than 1.4 km/s, and half by those that live longer than 0.20 ps. These medians follow whichever modes still carry the heat, so more scattering can raise them.", "By frequency, in steps of 50 cm⁻¹ from zero, the shares of the heat are 49, 8, 8, 16, 7, 0, 0, 0, 0 and 7%, with 3% above 500. By branch, counted from the lowest at each wavevector, the first 6 carry 9, 23, 12, 5, 1 and 1%, and the other 27 together 49%.", "These are the 8 modes with the largest shares of the heat on this mesh of 810 wavevectors, each with its number of equivalent wavevectors, its frequency, speed and lifetime, and their joint share: branch 2 at q = (1/5, 0, 0), ×2, 8 cm⁻¹, 2.3 km/s, 5.6 ps, 3.4%; branch 3 at q = (1/5, 0, 0), ×2, 14 cm⁻¹, 3.0 km/s, 2.1 ps, 2.1%; branch 2 at q = (1/5, 1/9, 0), ×4, 11 cm⁻¹, 1.9 km/s, 3.1 ps, 2.1%; branch 3 at q = (0, 0, 1/9), ×2, 22 cm⁻¹, 3.4 km/s, 1.0 ps, 1.6%; branch 2 at q = (0, 0, 1/9), ×2, 11 cm⁻¹, 2.1 km/s, 2.3 ps, 1.4%; branch 3 at q = (1/5, 1/9, 1/9), ×4, 28 cm⁻¹, 3.1 km/s, 0.63 ps, 1.1%; branch 2 at q = (1/5, 1/9, 1/9), ×4, 16 cm⁻¹, 1.9 km/s, 1.5 ps, 0.9%; branch 3 at q = (0, 1/9, 1/9), ×4, 23 cm⁻¹, 3.2 km/s, 0.41 ps, 0.9%. The modes nearest Γ also stand for the longer waves that the mesh misses, so their shares, and those of the lowest frequencies, depend on the mesh. The four-phonon rates are sampled at random, so the lifetime and share of a mode that is scattered mostly that way can be far off.", "It would be 15% higher without four-phonon scattering, the same with one isotope of each element, and the same by relaxation times. Tunnelling between modes gives 89% of it, or 0.43 W/(m K), which is left out of the shares of the heat above. In grains of 100 nm, whose walls scatter every phonon, it is 0.48 W/(m K), or 98% as much. That includes 0.43 W/(m K) of tunnelling, which was calculated again with the walls' scattering added to the modes' widths. Of the heat in those grains, tunnelling aside, half is carried below 57 cm⁻¹ and nine tenths below 459, and the lowest three branches carry 44%. Tunnelling isn't calculated again for the mean values without four-phonon scattering and with one isotope of each element, but is held at 0.43 W/(m K).", "By the fitted force constants, the lowest optical mode at Γ is 42 cm⁻¹, with 70% of its kinetic energy on Cl (39% on Cl3 and 17% on Cl2) and 29% on Ge; and the lowest mode of the waves that double the cell, at q = (1/2, 1/2, 0), is 13 cm⁻¹, with 60% of its kinetic energy on Cl (44% on Cl3 and 10% on Cl1) and 30% on Ge. Under 40 cm⁻¹ the fit can be off by tens of cm⁻¹, and can hide a weak instability. A mode can be low because its atoms are heavy, so these shares needn't show which atom is held most loosely.", "At 600 K its phonons are strongly damped. Heat then also shifts their frequencies, which is left out, and can change the value by a third or more.", "Its harmonic spectrum, by frozen waves, leaves it unsettled whether any mode is imaginary. The lowest came out at 8i cm⁻¹ at q = (0, 0, 1/2).", "The remaining notes are on the crystal's structure and ground state.", "The crystal's relaxation moved far from the starting structure."]}, "run_times": {"this_property": ["Drawing of randomly displaced supercells: 2 s on 4 vCPUs (AMD EPYC).", "r²SCAN+rVV10 single point, 112 runs: from 3 s (33 atoms, 2×2×2 k-mesh) to 21 s (55 atoms, 2 k-points) on 16 vCPUs, summing to 16 min.", "r²SCAN+rVV10 single point, 20 runs: from 7 s (33 atoms, 2 k-points) to 26 s (44 atoms, 2 k-points) on 4 vCPUs (Intel Xeon), summing to 6.1 min.", "r²SCAN DFPT permittivity and Born charges with their ground state (11 atoms, 30 k-points, further k-points of its own for the field's response): 10 s on 16 vCPUs (Intel Xeon).", "phono3py and FourPhonon, phonon Boltzmann transport with three-phonon scattering and randomly sampled four-phonon processes, after a fit of force constants to given forces (11 atoms, 810 three-phonon q-points): 4.9 min on 16 vCPUs (AMD EPYC).", "Together these used 6.1 vCPU-hours."]}}